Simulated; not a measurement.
{"formula": "CaPt2Si", "space_group": "P6_222", "property": "Bader charges", "method": {"name": "r²SCAN, with Bader's analysis of the density", "program": "our DFT code", "known_error": "In our tests on over 100 crystals, our DFT code's and VASP's mean charges of an element differed by 0.01 e in the median, and by about 0.3 e at most, in perchlorates, where our DFT code's match a calculation with all the electrons."}, "notes": ["A Bader charge is not an oxidation state: in a salt it's usually smaller, and in an alloy it also counts how the atoms share the space.", "Our own script averages the atoms' charges, and gives any maximum of the density on a bond between two like atoms of a non-metal or metalloid to those atoms.", "Electrons between the atoms, as in an electride, count as an atom's unless the density has a maximum there.", "The values leave out spin–orbit coupling."], "structure": {"cell": {"a": 6.084, "c": 7.22}, "sites": [["Ca", "3c", 0.5, 0, 0], ["Pt", "6i", 0.1297, 0.2594, 0], ["Si", "3d", 0.5, 0, 0.5]], "relaxed_in": "r²SCAN", "starting_structure": "a calculated one, made by putting other elements into a structure from the Materials Project or the Crystallography Open Database and relaxing it with the learned potential PET-OMat"}, "values": {"mean_charges_e": {"Ca": 1.47, "Pt": -1.47, "Si": 1.47}, "mean_basin_volumes_Å3": {"Ca": 13.7, "Pt": 25.9, "Si": 11.5}}, "ground_state": {"method": "r²SCAN", "program": "our DFT code", "energy_above_hull_meV_per_atom": 12, "magnetic_order": "none"}, "notes_on_the_results": {"notes": ["The remaining notes are on the crystal's structure and ground state.", "The crystal lies 12 meV per atom above another structure of this formula, one from our own calculations in space group Cmcm."]}, "run_times": {"this_property": ["Our DFT code, r²SCAN single point with Bader charges (12 atoms, 448 k-points): 51 s on 4 vCPUs (AMD EPYC)."]}}